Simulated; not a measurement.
{"formula": "Sr2AuGa7", "space_group": "P-4m2", "property": "electric field gradients and quadrupole couplings", "method": {"name": "r²SCAN", "program": "dft", "known_error": "These runs use's own PAW data, which differ from the ground state's."}, "notes": ["The gradients are for atoms at rest. Vzz is the tensor's principal value of largest size. A coupling is the size of eQVzz/h, for the isotope's tabulated quadrupole moment Q (Stone, IAEA, INDC(NDS)-0833, 2021). A site's number counts its element's sites in the structure's order.", "Spin–orbit coupling is left out, which can move the gradients at and beside Au. In our tests it moved some heavy elements' by next to nothing, and Bi's in Bi₂Se₃ by over half."], "caution": "Some of these results are doubtful; see the notes after them.", "values": {"sites": {"Sr": {"Vzz_1e21_V_per_m2": -1.59, "asymmetry": 0.64, "isotope": "87Sr", "quadrupole_coupling_size_MHz": 11.7, "highest_NQR_line_MHz": 1.89}, "Au": {"Vzz_1e21_V_per_m2": -12.8, "asymmetry": 0.0, "Vzz_axis": "along c", "isotope": "197Au", "quadrupole_coupling_size_MHz": 169, "highest_NQR_line_MHz": 84.5}, "Ga1": {"Vzz_1e21_V_per_m2": -6.54, "asymmetry": 0.0, "isotope": "69Ga", "quadrupole_coupling_size_MHz": 27.0, "highest_NQR_line_MHz": 13.5}, "Ga2": {"Vzz_1e21_V_per_m2": -5.86, "asymmetry": 0.0, "isotope": "69Ga", "quadrupole_coupling_size_MHz": 24.2, "highest_NQR_line_MHz": 12.1}, "Ga3": {"Vzz_1e21_V_per_m2": -5.75, "asymmetry": 0.0, "isotope": "69Ga", "quadrupole_coupling_size_MHz": 23.8, "highest_NQR_line_MHz": 11.9}, "Ga4": {"Vzz_1e21_V_per_m2": -1.96, "asymmetry": 0.2, "isotope": "69Ga", "quadrupole_coupling_size_MHz": 8.08, "highest_NQR_line_MHz": 4.07}, "Ga5": {"Vzz_1e21_V_per_m2": 1.28, "asymmetry": 0.15, "isotope": "69Ga", "quadrupole_coupling_size_MHz": 5.28, "highest_NQR_line_MHz": 2.65}}}, "structure": {"cell": {"a": 4.411, "c": 10.77}, "sites": [["Sr", "2g", 0, 0.5, 0.2494], ["Au", "1a", 0, 0, 0], ["Ga", "1b", 0.5, 0.5, 0], ["Ga", "1c", 0.5, 0.5, 0.5], ["Ga", "1d", 0, 0, 0.5], ["Ga", "2g", 0, 0.5, 0.6325], ["Ga", "2g", 0, 0.5, 0.868]], "relaxed_in": "r²SCAN", "starting_structure": "a calculated one from the Alexandria database"}, "ground_state": {"method": "r²SCAN", "program": "dft", "energy_above_hull_meV_per_atom": 20, "magnetic_order": "none"}, "notes_on_the_results": {"notes": ["By Löwdin's projections in the DFT code, Au's d orbitals hold 9.58 electrons, and dxy + dx²−y² − (dxz + dyz)/2 − dz² is +0.01, with z along the axis of Vzz. These counts move charge from anions to cations, so they compare only between sites with like neighbours, and to about 0.03 electron. A positive imbalance makes Vzz more positive, but uneven p orbitals, which aren't counted, often outweigh it.", "The gradient at Au is less sure than the known error says. Those of linear gold(I) were 11 to 38% too small, and those of square-planar gold(III) up to 1.9 mm/s off, most of all where the measured one is near zero.", "At Sr, Ga1, Ga2, Ga3, Ga4 and Ga5, a coarser mesh of k-points may change the gradient by up to a quarter, or by 0.04 × 10²¹ V/m² where it is small.", "The remaining notes are on the crystal's structure and ground state.", "Another structure of this formula, one built by analogy with a form of Ca₂AuGa₇, in space group P4mm, lies 19 meV per atom below the crystal."]}, "run_times": {"this_property": ["r²SCAN single point with electric field gradients (10 atoms, 1,960 k-points): 75 s on 4 vCPUs (Intel Xeon).", "r²SCAN single point with electric field gradients on a coarser k-mesh as a check (10 atoms, 864 k-points): 66 s on 4 vCPUs (Intel Xeon).", "r²SCAN single point (10 atoms, 432 k-points): 33 s on 4 vCPUs (AMD EPYC).", "Together these used 12 vCPU-minutes."]}}